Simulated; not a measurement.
{"formula": "AgCd2AlO4", "space_group": "I-42m", "property": "dielectric response", "method": {"name": "r²SCAN perturbation theory, at 0 K", "program": "dft", "known_error": "In our tests against measurements, in r²SCAN, electronic permittivities under 5, in transition metals' compounds, were typically 10% off (4 crystals), and static ones under 20 were 4% off (85, mostly measured at room temperature)."}, "notes": ["The indices and the reflectance, at normal incidence, hold well below the gap and above the vibrations, and the polarisability is by Clausius and Mossotti's relation. A single permittivity is a mean over directions, and the single index and the reflectance follow from the mean electronic permittivity. The principal indices are listed lowest first, and the birefringence is their spread.", "Tensors have x along a and y in the plane of a and b, and a Born tensor is that of the atom at its site's listed position, with a row for each direction of the field.", "The listed frequencies are harmonic, at Γ and transverse, with each degenerate set given once. Stability away from Γ wasn't calculated.", "The static permittivity is for a cell that keeps its shape, so it leaves out any part from a piezoelectric strain.", "The remaining notes are on the crystal's structure and ground state.", "r²SCAN puts Cu's and Ag's filled d levels too high, so such a compound's gap is typically 0.8 to 1.5 eV too narrow, and can close."], "caution": "Some of these results are doubtful; see the notes after them.", "values": {"static_permittivity": 12.8, "electronic_permittivity": 4.69, "ionic_permittivity": 8.13, "refractive_index": 2.17, "principal_refractive_indices": [2.155, 2.173, 2.173], "birefringence": 0.018, "reflectance_below_the_gap": 0.136, "electronic_polarisability_Å3_per_formula_unit": 15.1, "static_permittivity_tensor": [[9.69, 0, 0], [0, 9.69, 0], [0, 0, 19.1]], "electronic_permittivity_tensor": [[4.72, 0, 0], [0, 4.72, 0], [0, 0, 4.64]], "born_charges_e": [{"site": "Ag", "mean": 1.3, "tensor": [[1.38, 0, 0], [0, 1.38, 0], [0, 0, 1.14]]}, {"site": "Cd", "mean": 2.35, "tensor": [[2.37, -0.1, 0], [0.1, 2.37, 0], [0, 0, 2.31]]}, {"site": "Al", "mean": 2.43, "tensor": [[2.45, 0, 0], [0, 2.45, 0], [0, 0, 2.39]]}, {"site": "O", "mean": -2.11, "tensor": [[-2.14, -0.06, 0.18], [-0.06, -2.14, 0.18], [0.14, 0.14, -2.04]]}], "infrared_active_frequencies_cm-1": [36, 56, 140, 206, 225, 324, 372, 458, 696, 711], "permittivity_that_each_adds": [2.95, 0.18, 0.01, 1.91, 1.53, 0.09, 0.14, 0.79, 0.19, 0.34], "other_optical_frequencies_cm-1": [91, 361, 456, 459, 683], "highest_polar_longitudinal_frequency_cm-1": 758}, "structure": {"cell": {"a": 5.116, "c": 8.756}, "sites": [["Ag", "2a", 0, 0, 0], ["Cd", "4d", 0, 0.5, 0.25], ["Al", "2b", 0, 0, 0.5], ["O", "8i", 0.2011, 0.2011, 0.3854]], "relaxed_in": "r²SCAN", "starting_structure": "a calculated one from the Alexandria database"}, "ground_state": {"method": "r²SCAN", "program": "dft", "energy_above_hull_meV_per_atom": 93, "magnetic_order": "none"}, "notes_on_the_results": {"notes": ["The least direct gap is only 0.66 eV in r²SCAN, whose gaps are usually too narrow, so the electronic permittivity and the figures that grow with it may be too large. In our tests r²SCAN's ε∞ was 7% above measurement in GaAs, but 29% in Cu₂O, whose band edge has d states.", "Of the 8.13 that the ions add to the mean permittivity, 2.95 comes from the vibration at 36 cm⁻¹ (kinetic energy 74% Ag and 14% Cd), 1.91 from that at 206 cm⁻¹ (62% O, 20% Al and 14% Ag) and 1.53 from that at 225 cm⁻¹ (57% O, 31% Cd and 12% Al). The polar vibrations' mean frequency, weighted by what each adds and taken over inverse squares, is 58 cm⁻¹.", "The lowest optical vibration's kinetic energy is 74% Ag and 14% Cd, and the highest one's 61% O and 39% Al.", "With so narrow a gap the electronic permittivity can be far off."]}, "run_times": {"this_property": ["r²SCAN DFPT Γ-point phonons, permittivity and Born charges with their ground state (8 atoms, 300 k-points, 9×9×9 k-mesh for the density and further k-points of its own for the field's response): 67 s on 16 vCPUs (AMD EPYC).", "r²SCAN DFPT Γ-point phonons with their ground state (8 atoms, 12×12×12 k-mesh): 79 s on 16 vCPUs (AMD EPYC).", "Together these used 39 vCPU-minutes."]}}